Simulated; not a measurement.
{"formula": "CaCe2Se2F4", "space_group": "I4/mmm", "property": "relaxed structure and formation energy", "method": {"name": "r²SCAN", "program": "dft", "known_error": "On oxides and halides in our tests, it missed measured formation enthalpies by 0.07 eV per atom and volumes by 1% on average. Its competing phases and elements may have used any of our builds. Put on one zero, their energies agreed within 0.13 meV per atom in nine of ten, but about one magnetic run in fifty ended in another state."}, "notes": ["A learned potential took the relaxation's first steps, and DFT finished it. No distortion of lower symmetry was looked for, except any that an order of spins or orbitals brings, so the crystal may be unstable against one.", "The hull is built from a list of measured and predicted phases of these elements, in the same method. Most of those were relaxed by a learned potential and then loosely by DFT, which in a few left the potential's cell as it was.", "The formation energy is relative to fcc Ca, fcc Ce, trigonal Se and F₂ molecules.", "Our list of phases has no other structure of this formula, so none was compared.", "r²SCAN leaves the 4f electron of trivalent Ce at the Fermi level, which can make an insulator a metal. A partly filled 4f shell has several states in r²SCAN, and a calculation can end in one that is up to 0.1 eV per atom above the lowest.", "Beside the open 4f shell of trivalent Ce, Eu or Yb, the gap in r²SCAN usually opens at the 4f levels, and was 4 to 8 times too narrow in our tests on five oxides.", "r²SCAN can choose the wrong magnetic order, or give one to a crystal that really has none.", "The moment on Ce is the spin alone, without the orbital moment, which opposes the spin and is usually larger."], "caution": "Some of these results are doubtful; see the notes after them.", "values": {"formation_energy_eV_per_atom": -3.561, "energy_above_hull_meV_per_atom": 9, "cohesive_energy_eV_per_atom": 5.63, "band_gap_eV": 0.58, "gap_is_direct": true, "least_direct_gap_eV": 0.58, "density_g_per_cm3": 5.71, "volume_Å3_per_atom": 17.9, "magnetic_order": "antiferromagnetic", "kind_of_order_is_decided_in_this_method": false, "net_moment_μB_per_formula_unit": 0.0, "dimensions_of_bonding": 3, "is_polar": false, "nearest_neighbours_Å": {"Ca–F": 2.4, "Ce–F": 2.58, "Ce–Se": 3.01}, "neighbours": {"Ca": "8 F at 2.40 Å [CaF₈ cube]", "Ce": "4 F at 2.58 Å and 5 Se (4 at 3.01 and 1 at 3.15 Å)", "Se": "5 Ce (4 at 3.01 and 1 at 3.15 Å)", "F": "2 Ca at 2.40 Å and 2 Ce at 2.58 Å"}, "lowest_mixture_of_other_formulas": [{"formula": "CeSeF", "space_group": "P4/nmm", "share_of_atoms": 0.667, "formation_energy_eV_per_atom": -3.233, "structure_is_by_analogy": true}, {"formula": "CaF2", "space_group": "Fm-3m", "share_of_atoms": 0.333, "formation_energy_eV_per_atom": -4.245, "structure_is_from": "the Materials Project"}], "energy_above_that_mixture_meV_per_atom": 9}, "structure": {"cell": {"a": 4.018, "c": 19.959}, "sites": [["Ca", "2a", 0, 0, 0], ["Ce", "4e", 0, 0, 0.3536], ["Se", "4e", 0, 0, 0.196], ["F", "8g", 0, 0.5, 0.0656]], "relaxed_in": "r²SCAN", "before_relaxation": {"source": "a calculated one, made by putting other elements into a structure from the Materials Project or the Crystallography Open Database and relaxing it with the learned potential PET-OMat", "space_group": "I4/mmm", "cell": {"a": 4.024, "c": 20.054}, "sites": [["Ca", "2a", 0, 0, 0], ["Ce", "4e", 0, 0, 0.3525], ["Se", "4e", 0, 0, 0.1972], ["F", "8g", 0, 0.5, 0.0665]]}}, "notes_on_the_results": {"notes": ["The lowest orders that were compared lie within 1 meV per magnetic atom of each other, so in this method the crystal would order only below about 10 K, if at all, unless other pairs of spins couple more strongly.", "Through its 8 F, Ca shares edges with 4 Ca and 8 Ce. Through its 5 Se and 4 F, Ce shares faces with 4 Ce, edges with 4 Ca and 4 Ce, and corners with 4 Ce.", "The magnetic order is undecided, since the lowest states are too close to rank with confidence.", "The gap depends on the order: in r²SCAN and on the same k-points, another state, with a net moment of 2.0 μB per formula unit, has a gap that is 0.09 eV narrower.", "The band gap is direct, at the zone-boundary point k = (0, 0, 1). Here k is in the reciprocal axes of the conventional cell."]}, "run_times": {"relaxation_and_ground_state": ["r²SCAN single point, 18 runs (spin-polarised): from 22 s (9 atoms, 72 k-points, light settings) to 4.8 min (9 atoms, 243 k-points) on 4 vCPUs, summing to 28 min.", "r²SCAN single point, 4 runs (18 atoms, spin-polarised): from 16 s (100 k-points, light settings) to 1.8 min (128 k-points) on 16 vCPUs, summing to 3.5 min.", "r²SCAN relaxation, 4 runs (spin-polarised): from 53 s (9 atoms, 100 k-points, 9 steps) to 1.9 min (18 atoms, 75 k-points, 6 steps) on 16 vCPUs, summing to 5.0 min.", "r²SCAN single point, 2 runs (light settings): 9 s (9 atoms, 243 k-points) and 18 s (18 atoms, 36 k-points, spin-polarised) on 4 vCPUs.", "r²SCAN single point, 2 runs (18 atoms, spin-polarised, light settings): 13 s (36 k-points) and 15 s (100 k-points) on 16 vCPUs.", "r²SCAN single point with band energies, 4 runs (9 atoms, 243 k-points, spin-polarised): from 70 s to 1.9 min (both of those: bands at 153 k-points) on 16 vCPUs (AMD EPYC), summing to 5.8 min.", "Together these used 5.8 vCPU-hours."]}}